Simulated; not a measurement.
{"material": "amorphous Si₈₀B₂₀ oxynitride with 72% N", "family": "silicate glasses and oxynitrides", "design": {"base": "Si", "second": "B", "second_percent": 20, "third": null, "third_percent": 0, "fourth": null, "fourth_percent": 0, "nitrogen": 72}, "nominal_atomic_percent": {"B": 8.34, "N": 41.96, "O": 16.32, "Si": 33.37}, "method": "One cell of this glass, which learned potentials quenched from the melt and DFT then relaxed. One cell's values scatter about the glass's. Springs kept the hot anions from pairing. So fast a quench leaves more disorder than a real glass has, and the composition may really crystallise or unmix. VASP then calculated the cells in r²SCAN+rVV10 at one k-point, without spin. A cell counts as relaxed if no force is over 0.15 eV/Å. A learned potential proposes how the ions follow a strain or a field, and directions in which it slides are pinned. That can leave one cell's modulus a fifth too high. The moduli are Voigt's averages, an upper bound. Neighbours are counted within 1.32 times the cation's usual distance to its three nearest anions, and their means are over the cations. The mean bond length averages each kind of bond's median. The formation energy is from the elements' crystals and molecules, whose runs had their own cutoff and k-meshes, with no correction. The electrons' responses are plain r²SCAN's. The spectrum is of independent electrons on a finer mesh, with the empty bands raised by HSE06's shift. Tauc's line is fitted where α is 30,000 to 200,000 per cm, and no gap is given where it ends well below the cells' lowest transitions. The index is at 633 nm, from ε∞ in a finite field, with that spectrum's dispersion.", "check_against_measurements": {"summary": "Against measurements on dense films and bulk glasses of oxides and oxynitrides, this method's mean error, and its root-mean-square error in a change, were: density 1% low and 5% (45 cases); Young's modulus 18% low and 21% (29 cases); index 1% high and 3% (34 cases); dielectric constant κ 3% low and 37% (76 cases); Tauc gap 13% low and 23% (31 cases, and 1 with no value). Over amorphous materials of all sorts, they were 1% high and 2% for 50 bond lengths, and 1% high and 13% for 53 coordination numbers. No formation energy or thermal conductivity was compared.", "properties": {"density": {"bar": "met", "least_change_taken_as_resolved": "12%"}, "Young's modulus": {"bar": "missed, with an error in a change of 21% (23% among films), against a bar of 11% and 64% for predicting no change", "least_change_taken_as_resolved": "26%"}, "refractive index": {"bar": "missed, with an error in a change of 4.1% among films, against a bar of 3.5% and 19% for predicting no change", "least_change_taken_as_resolved": "7%"}, "dielectric constant κ": {"bar": "missed, with an error in a change of 37% (45% among films), against a bar of 15% and 90% for predicting no change", "least_change_taken_as_resolved": "57%"}, "Tauc gap": {"bar": "missed, with an error in a change of 23%, against a bar of 9% and 39% for predicting no change", "least_change_taken_as_resolved": "26%"}, "mean bond length": {"bar": "missed, with an error in a change of 2.7% among films, against a bar of 2% and 22% for predicting no change", "least_change_taken_as_resolved": "4%"}, "mean coordination number": {"bar": "missed, with an error in a change of 13% (15% among films), against a bar of 10% and 69% for predicting no change", "least_change_taken_as_resolved": "17%"}}}, "atoms_in_the_cell": {"B": 9, "N": 43, "O": 17, "Si": 34}, "density_g_per_cm3": 2.68, "youngs_modulus_gpa": 175.909, "mean_coordination": 3.767, "mean_bond_length_angstrom": 1.67, "formation_energy_ev_per_atom": -1.496, "static_dielectric_constant": 6.579, "refractive_index": 1.848, "tauc_gap_ev": 4.924, "bulk_modulus_gpa": 119.982, "shear_modulus_gpa": 70.048, "electronic_dielectric_constant": 3.336, "hse06_gap_between_levels_at_gamma_ev": 4.925, "failures": [], "structure_from_the_learned_potential": {"cubic_cell_side_angstrom": 10.632, "positions_angstrom": {"B": [[5.508, 9.874, 4.639], [5.365, 5.541, 6.064], [8.235, 9.133, 3.16], [0.867, 4.274, 1.64], [9.882, 5.6, 3.18], [0.326, 2.065, 5.815], [0.567, 1.619, 1.707], [3.97, 7.24, 1.67], [3.229, 3.612, 0.65]], "N": [[4.525, 6.624, 6.707], [6.084, 0.56, 4.081], [0.396, 5.49, 2.28], [6.257, 5.818, 4.925], [4.502, 3.647, 1.414], [10.492, 0.547, 2.447], [7.569, 10.19, 9.712], [2.807, 7.41, 2.473], [1.313, 2.56, 4.931], [4.906, 4.302, 6.781], [3.882, 1.783, 6.234], [7.364, 8.012, 3.359], [0.147, 3.012, 1.952], [4.005, 9.485, 7.476], [2.688, 9.356, 0.026], [10.609, 2.804, 7.016], [2.796, 0.628, 8.719], [6.562, 4.726, 10.427], [8.216, 6.124, 8.655], [5.132, 9.941, 9.833], [3.461, 2.671, 10.225], [1.462, 8.59, 8.454], [10.607, 8.046, 5.96], [5.92, 8.783, 5.541], [0.285, 8.366, 2.494], [6.982, 7.592, 0.281], [8.738, 4.695, 3.274], [8.591, 1.963, 3.746], [6.303, 1.974, 10.434], [1.6, 1.168, 0.757], [2.048, 4.44, 0.76], [8.082, 7.214, 6.125], [4.339, 0.75, 1.494], [1.364, 7.006, 0.151], [8.784, 3.329, 9.237], [6.321, 5.754, 2.237], [4.127, 6.252, 0.624], [9.993, 6.68, 4.096], [6.407, 8.107, 8.209], [10.379, 9.466, 10.601], [5.541, 1.317, 7.945], [9.251, 8.706, 8.186], [4.245, 9.803, 3.984]], "O": [[6.757, 2.481, 5.904], [10.326, 0.855, 5.45], [2.306, 10.085, 2.596], [2.13, 4.83, 6.773], [9.686, 0.72, 8.644], [8.926, 9.79, 4.177], [10.097, 5.262, 6.298], [8.513, 9.499, 1.878], [0.784, 2.541, 9.381], [9.081, 5.527, 0.172], [1.907, 8.508, 4.63], [3.68, 1.988, 3.644], [6.403, 3.358, 3.572], [5.022, 8.084, 2.003], [3.131, 5.546, 8.97], [0.243, 5.013, 8.639], [8.185, 2.948, 1.251]], "Si": [[6.962, 4.895, 3.577], [2.095, 1.751, 9.827], [9.207, 9.966, 9.368], [3.576, 5.329, 7.426], [6.45, 8.845, 9.777], [9.607, 6.661, 5.712], [5.372, 2.612, 6.76], [4.804, 2.15, 0.582], [10.149, 9.657, 1.654], [1.216, 8.601, 10.114], [7.486, 3.227, 10.454], [6.217, 0.625, 9.386], [9.652, 0.658, 3.971], [5.347, 5.054, 0.997], [2.777, 0.005, 1.177], [9.108, 3.151, 2.553], [6.512, 7.429, 1.963], [9.383, 4.99, 9.26], [0.161, 8.551, 7.505], [6.879, 7.492, 4.951], [3.49, 9.73, 9.182], [5.112, 8.273, 7.007], [1.175, 7.012, 1.863], [10.027, 2.289, 8.57], [7.968, 7.556, 7.778], [0.585, 4.434, 7.12], [2.842, 2.171, 4.984], [2.936, 8.851, 3.444], [3.998, 0.618, 7.472], [0.375, 8.067, 4.262], [4.575, 0.681, 3.191], [6.989, 2.021, 4.354], [2.606, 5.836, 10.489], [7.593, 6.109, 10.276]]}}, "structure_relaxed_by_dft": {"cubic_cell_side_angstrom": 10.608, "positions_angstrom": {"B": [[5.461, 9.828, 4.629], [5.368, 5.512, 6.057], [8.303, 9.042, 3.135], [0.875, 4.274, 1.658], [9.827, 5.613, 3.165], [0.335, 2.02, 5.828], [0.606, 1.624, 1.678], [3.925, 7.249, 1.798], [3.221, 3.593, 0.647]], "N": [[4.513, 6.594, 6.694], [6.073, 0.522, 4.05], [0.399, 5.479, 2.317], [6.255, 5.776, 4.918], [4.494, 3.638, 1.412], [10.52, 0.553, 2.419], [7.544, 10.159, 9.66], [2.753, 7.446, 2.608], [1.289, 2.479, 4.892], [4.925, 4.28, 6.799], [3.872, 1.787, 6.195], [7.374, 8.005, 3.354], [0.17, 3.003, 1.954], [3.976, 9.459, 7.415], [2.685, 9.328, 0.024], [0.005, 2.773, 7.011], [2.751, 0.629, 8.656], [6.541, 4.727, 10.426], [8.186, 6.13, 8.646], [5.083, 9.914, 9.764], [3.467, 2.678, 10.173], [1.506, 8.585, 8.471], [0.087, 7.816, 6.004], [5.906, 8.734, 5.503], [0.228, 8.345, 2.415], [6.944, 7.592, 0.296], [8.727, 4.647, 3.278], [8.602, 1.87, 3.735], [6.299, 1.971, 10.38], [1.615, 1.177, 0.709], [2.049, 4.424, 0.775], [8.094, 7.186, 6.109], [4.359, 0.746, 1.472], [1.367, 6.987, 0.193], [8.766, 3.342, 9.209], [6.32, 5.747, 2.26], [4.09, 6.265, 0.736], [9.829, 6.752, 4.028], [6.387, 8.093, 8.173], [10.34, 9.456, 10.546], [5.514, 1.301, 7.908], [9.268, 8.672, 8.155], [4.153, 9.827, 4.053]], "O": [[6.759, 2.45, 5.878], [10.312, 0.794, 5.494], [2.3, 10.142, 2.544], [2.156, 4.783, 6.785], [9.664, 0.734, 8.624], [9.254, 9.545, 4.151], [10.1, 5.12, 6.13], [8.481, 9.582, 1.91], [0.78, 2.597, 9.369], [9.07, 5.527, 0.176], [1.581, 8.93, 4.578], [3.699, 2.024, 3.608], [6.415, 3.305, 3.536], [5.001, 8.08, 2.099], [3.164, 5.552, 8.993], [0.212, 5.063, 8.55], [8.178, 2.911, 1.242]], "Si": [[6.966, 4.85, 3.574], [2.094, 1.773, 9.767], [9.184, 9.945, 9.317], [3.592, 5.306, 7.439], [6.408, 8.83, 9.742], [9.603, 6.563, 5.664], [5.372, 2.588, 6.736], [4.809, 2.156, 0.563], [10.131, 9.663, 1.612], [1.207, 8.571, 10.131], [7.47, 3.229, 10.427], [6.19, 0.613, 9.344], [9.754, 0.639, 3.967], [5.327, 5.056, 1.031], [2.802, 0.019, 1.128], [9.11, 3.107, 2.548], [6.483, 7.425, 1.98], [9.354, 5.001, 9.225], [0.213, 8.442, 7.499], [6.888, 7.447, 4.942], [3.392, 9.669, 9.103], [5.094, 8.246, 6.973], [1.156, 7.005, 1.916], [10.007, 2.299, 8.556], [7.957, 7.549, 7.751], [0.594, 4.403, 7.071], [2.833, 2.145, 4.938], [2.784, 8.948, 3.511], [3.968, 0.613, 7.429], [0.11, 8.247, 4.236], [4.554, 0.676, 3.177], [6.993, 1.971, 4.331], [2.609, 5.836, 10.512], [7.568, 6.111, 10.268]]}}, "run_times": ["melt and quench on the learned potential PET-MAD-S 1.6 (with VASP's single points, to correct its pressure), 6 runs (98 to 103 atoms): 6,531 to 7,453 s each on 4 vCPUs (AMD EPYC).", "r²SCAN+rVV10 relaxation in VASP, 6 runs (98 to 103 atoms): 173 to 989 s each on 16 vCPUs (AMD EPYC, Intel Xeon).", "r²SCAN response to a field in VASP, 4 runs (98 to 103 atoms): 628 to 1,285 s each on 16 vCPUs (AMD EPYC).", "r²SCAN+rVV10 force constants in VASP, 4 runs (98 to 103 atoms): 352 to 701 s each on 16 vCPUs (AMD EPYC, Intel Xeon).", "r²SCAN+rVV10 elastic constants in VASP, 6 runs (98 to 103 atoms): 517 to 2,594 s each on 16 vCPUs (AMD EPYC, Intel Xeon).", "HSE06 levels in VASP, 4 runs (98 to 103 atoms): 84 to 173 s each on 16 vCPUs (AMD EPYC, Intel Xeon).", "r²SCAN optical spectrum in VASP, 4 runs (98 to 103 atoms): 356 to 730 s each on 16 vCPUs (AMD EPYC, Intel Xeon)."]}